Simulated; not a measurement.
{"formula": "SnSe", "space_group": "Pnma", "property": "the electronic and static permittivities, Born charges and optical vibrations at Γ", "method": {"name": "the dielectric response, starting from the crystal as relaxed in PBE", "program": "our DFT code", "run_in": "PBE", "as_run": ["Our DFT code calculated the response to a field and the vibrations at Γ by perturbation theory in PBE, for the relaxed crystal."], "by_quantity": ["birefringence: PBE, of the electrons alone, at long wavelengths; in size", "refractive index: PBE, of the electrons alone, at long wavelengths"], "in_general": "Perturbation theory gives the electronic permittivity and, except in most magnets, the Born charges. Where it can't take the ground state's functional, another stands in. Harmonic vibrations give the ions' part. Against measurements, r²SCAN's electronic permittivity was typically 5% off (HSE06's 2%), at worst 31% high or 66% low, and the top frequency 3%. Across 120 crystals, r²SCAN's static permittivity was typically 4% off below 20, and 21% above. Our DFT code gives the electrons' response and force constants. A repeat uses VASP. Our own scripts take slopes where runs give only forces or Berry phases, impose symmetry and sum rules, find the modes, and apply Gonze and Lee's formulas.", "caveats": ["In our tests r²SCAN's ε∞ was 7% above measurement in GaAs, but 29% in Cu₂O, whose band edge has d states."]}, "notes": ["Our DFT code calculated the response to a field and the vibrations at Γ by perturbation theory in PBE, for the relaxed crystal."], "caution": "Some of these results are doubtful; see the notes after them.", "structure": {"cell": {"a": 11.79, "b": 4.206, "c": 4.568}, "sites": [["Sn", "4c", 0.1214, 0.25, 0.1164], ["Se", "4c", 0.3548, 0.25, 0.0239]], "relaxed_in": "PBE", "starting_structure": "a calculated one from the Materials Project"}, "values": {"electronic_permittivity": 17.35, "static_permittivity": 36.3, "refractive_index": 4.166, "birefringence": 0.373, "lowest_optical_vibration_at_Γ_in_cm⁻¹": 26, "highest_vibration_at_Γ_without_the_longitudinal_shift_in_cm⁻¹": 179, "highest_vibration_at_Γ_with_the_longitudinal_shift_in_cm⁻¹": 179}, "notes_on_the_results": {"notes": ["Electronic permittivity ε∞, with the ions held: 15.86 along a, 18.97 along b and 17.23 along c, with a mean of 17.35. Well below the gap and above the vibrations, the mean gives a refractive index of 4.166, and the birefringence is 0.373. Light that passes straight through the layers has indices of 4.150 and 4.356, which differ by 0.206. In PBE, whose gaps are usually too narrow, the least direct gap is only 0.88 eV, so the index and the figures that follow from it may be too large. In our tests r²SCAN's ε∞ was 7% above measurement in GaAs, but 29% in Cu₂O, whose band edge has d states.", "Born charges in e, as means over directions: Sn +3.54 (principal values +2.95, +3.70 and +3.98), Se −3.54 (principal values −3.98, −3.93 and −2.72).", "Static permittivity, with the ions free and the cell held: 28.4 along a, 47.7 along b and 32.9 along c, with a mean of 36.3. For a field straight across the layers it is 28.4. Of the 19.0 that the ions add to the mean, 9.58 comes from the vibration at 100 cm⁻¹ (kinetic energy 60% Se and 40% Sn), 3.81 from that at 127 cm⁻¹ (59% Se and 41% Sn) and 3.04 from that at 131 cm⁻¹ (64% Se and 36% Sn). The lowest vibration that adds 0.1 or more is at 56 cm⁻¹ (74% Sn and 26% Se), and adds 0.33. The polar vibrations' mean frequency, weighted by what each adds and taken over inverse squares, is 103 cm⁻¹.", "Optical vibrations at Γ, without the longitudinal shift, run from 26 to 179 cm⁻¹, and number 21. The lowest one's kinetic energy is 61% Sn and 39% Se, and the highest one's 64% Se and 36% Sn. With the field that a long polar wave brings, the polar vibrations reach 176 cm⁻¹ at most, so the highest frequency is still the 179 of one that isn't polar."], "on_the_method": {"caveats": ["In PBE, whose gaps are usually too narrow, the least direct gap is only 0.88 eV, so the index and the figures that follow from it may be too large."]}}, "run_times": {"this_calculation": ["Our DFT code, PBE DFPT Γ-point phonons, permittivity and Born charges with their ground state (8 atoms, 100 k-points, 1,152-point k-mesh for the field's response in a reduced basis): 3.5 min on 16 vCPUs (Intel Xeon)."]}}